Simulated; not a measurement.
{"formula": "Ba3InRu2O9", "space_group": "P6_3/mmc", "property": "magnetic ordering temperature, exchange couplings and magnons", "method": {"name": "r²SCAN fit to collinear orders' energies, with a classical Monte Carlo", "program": "The DFT code and UppASD 6.0.2", "known_error": "On insulators in our tests, it came within a quarter of the measured ordering temperature for 8 of 17, and was mostly too high."}, "notes": ["The couplings are from the energies of collinear orders, with the relaxed crystal held. 9 runs were made, in cells of up to 60 atoms. The k-meshes have 30 to 50 points.", "The Curie–Weiss temperature is much rougher than an ordering temperature, and can have the wrong sign where couplings compete.", "A coupling's neighbours are the number of such pairs that an atom of its first site has, on average.", "With the same couplings, quantum spins S would have mean-field and Curie–Weiss temperatures (S + 1)/S times as large as these classical ones.", "The remaining notes are on the crystal's structure and ground state.", "r²SCAN can choose the wrong magnetic order, or give one to a crystal that really has none."], "caution": "Some of these results are doubtful; see the notes after them.", "structure": {"cell": {"a": 5.855, "c": 14.258}, "sites": [["Ba", "2b", 0, 0, 0.25], ["Ba", "4f", "1/3", "2/3", 0.0926], ["In", "2a", 0, 0, 0], ["Ru", "4f", "1/3", "2/3", 0.6603], ["O", "6h", 0.5117, 0.0234, 0.25], ["O", "12k", 0.1721, 0.3442, 0.5865]], "relaxed_in": "r²SCAN", "starting_structure": "a measured one from the Crystallography Open Database"}, "values": {"neel_temperature_K": null, "mean_field_temperature_K": null, "curie_weiss_temperature_K": 479, "model_keeps_the_order": true, "magnon_bandwidth_meV": null, "mean_spins_with_what_they_induce_μB": {"Ru": 2.5}, "chief_couplings": [{"pair": "Ru–Ru", "distance_Å": 2.56, "neighbours": 1, "J_meV": 123.7}]}, "ground_state": {"method": "r²SCAN", "program": "dft", "energy_above_hull_meV_per_atom": 0, "magnetic_order": "antiferromagnetic"}, "notes_on_the_results": {"notes": ["They are fitted to E = −Σ J e·e over pairs of unit vectors, so a positive J favours parallel spins. There are 4 couplings, out to 6.4 Å, which take in those of longer bonds. Of the couplings, 3 are too small to tell from none, and taken as none. The fit misses the energies by 7.5 meV per spin, where those energies span 140 meV per spin. So large a misfit could hide weak couplings that matter, so the results are rough.", "All of one atom's couplings add up to: Ru +124 meV.", "In the model this order is stable against every small turn, so no spiral, canting or other order lies lower.", "In a classical Monte Carlo (UppASD) it is disordered even at a twenty-fifth of the 479 K of mean field, so no ordering temperature or magnons are given. Its couplings of over a twentieth of the strongest join the spins only into small groups.", "The remaining notes are on the crystal's structure and ground state.", "Without a U, the gap in r²SCAN of a compound with moments on an open d shell can be several times too narrow.", "The ground state leaves out spin–orbit coupling, which is strong on Ru, and can change or remove the moments, and with them the order and any gap."]}, "run_times": {"this_property": ["r²SCAN single point, 3 runs (30 atoms, 50 k-points, spin-polarised): 53 to 58 s each on 4 vCPUs, summing to 2.8 min.", "r²SCAN single point, 6 runs (spin-polarised): from 12 s (30 atoms, 50 k-points) to 41 s (60 atoms, 30 k-points) on 16 vCPUs (AMD EPYC), summing to 2.9 min.", "UppASD, classical Heisenberg Monte Carlo temperature scan with the model's ground state and spin waves (4 spins and 2 couplings per cell, supercells of some thousands of spins): 6 s on 16 vCPUs (AMD EPYC).", "Together these used 60 vCPU-minutes."]}}